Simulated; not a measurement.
{"formula": "PtTe2", "space_group": "Pnma", "property": "relaxed structure and formation energy", "method": {"name": "r²SCAN+rVV10", "program": "our DFT code"}, "notes": ["A learned potential took the relaxation's first steps, and DFT finished it. No distortion of lower symmetry was looked for, except any that an order of spins or orbitals brings, so the crystal may be unstable against one.", "The values with spin–orbit coupling rest on a further run, with no atom moved. All the others leave it out. In our tests on six compounds, our DFT code and VASP differed by 0.01 eV per atom on average in the coupling's effect on the formation energy.", "The hull is built from a list of measured and predicted phases of these elements, in the same method. Most of those were relaxed by a learned potential and then loosely by DFT, which in a few left the potential's cell as it was.", "In our tests the cohesive energies of 22 transition metals missed by 0.4 eV per atom on average, and a compound carries its elements' errors in proportion.", "The states at the Fermi level are averaged over about 0.1 eV.", "A label such as Te1 counts that element's sites, in the structure's order.", "The formation energy is relative to fcc Pt and trigonal Te."], "values": {"formation_energy_eV_per_atom": -0.337, "energy_above_hull_meV_per_atom": 90, "cohesive_energy_eV_per_atom": 4.05, "band_gap_eV": 0.0, "states_at_fermi_level_per_eV_per_atom": 0.4, "unenhanced_sommerfeld_coefficient_mJ_per_K2_per_mol_of_atoms": 0.93, "density_g_per_cm3": 9.58, "volume_Å3_per_atom": 26.02, "magnetic_order": "none", "formation_energy_with_spin_orbit_eV_per_atom": -0.316, "band_gap_with_spin_orbit_eV": 0.0, "states_at_fermi_level_with_spin_orbit_per_eV_per_atom": 0.4, "dimensions_of_bonding": 3, "is_polar": false, "nearest_neighbours_Å": {"Pt–Te": 2.68}, "neighbours": {"Pt": "6 Te at 2.68 to 2.72 Å [PtTe₆ octahedron, angles 84 to 100°]", "Te1": "3 Pt (2 at 2.68 and 1 at 2.70 Å)", "Te2": "3 Pt (1 at 2.69 and 2 at 2.72 Å)"}, "lowest_mixture_of_other_formulas": [{"formula": "Pt2Te3", "space_group": "R-3m", "share_of_atoms": 0.714, "formation_energy_eV_per_atom": -0.415, "structure_is_from": "the Materials Project"}, {"formula": "PtTe5", "space_group": "P2/m", "share_of_atoms": 0.286, "formation_energy_eV_per_atom": -0.175, "structure_is_from": "Alexandria"}], "energy_above_that_mixture_meV_per_atom": 9}, "measured": ["Measured on PtTe2 (1T monolayer, P-3m1): band gap 0.51 eV (monolayer, film, scanning tunneling spectroscopy).", "Measured on PtTe2 (CdI2 type, P-3m1): density 9.8 g/cm³ (single crystal, slightly Pt-deficient, trace S, hydrostatic weighing).", "Measured on PtTe2 (moncheite, P-3m1): density 10.16 g/cm³.", "Measured on PtTe2 (P-3m1): formation enthalpy -81 kJ/mol, or -0.28 eV/atom (powder, 298.15 K, calorimetry).", "Measured on PtTe2 (P-3m1): formation enthalpy -14 kcal/mol (298 K).", "Measured on Te2Pt (P-3m1): volume 24.43 Å³/atom (diffraction)."], "structure": {"cell": {"a": 12.07, "b": 4.027, "c": 6.424}, "sites": [["Pt", "4c", 0.1369, 0.25, 0.0856], ["Te", "4c", 0.2304, 0.25, 0.4676], ["Te", "4c", 0.4929, 0.25, 0.7336]], "relaxed_in": "r²SCAN+rVV10", "before_relaxation": {"source": "a calculated one from the Alexandria database", "space_group": "Pnma", "cell": {"a": 11.967, "b": 4.112, "c": 6.566}, "sites": [["Pt", "4c", 0.1388, 0.25, 0.0897], ["Te", "4c", 0.2277, 0.25, 0.4722], ["Te", "4c", 0.4932, 0.25, 0.7277]]}}, "notes_on_the_results": {"notes": ["Through its 6 Te, Pt shares edges with 4 Pt, and corners with 4 Pt (Pt–Te–Pt 120°).", "The crystal lies 90 meV per atom above another structure of this formula, a measured one (COD 1537197) in space group P-3m1. That structure has a formation energy of −0.427 eV per atom and 24.9 Å³ per atom, and is listed with 3 atoms in its primitive cell. On its own mesh of k-points, that structure's gap is zero in r²SCAN+rVV10.", "No lower state came from starting with parallel spins."], "on_the_method": {"known_error": "On compounds with a large volume per atom in our tests, it missed measured formation enthalpies by 0.06 eV per atom and volumes by 1.7% on average. Its competing phases and elements may have used any of our builds. Put on one zero, their energies agreed within 0.13 meV per atom in nine of ten, but about one magnetic run in fifty ended in another state."}}, "run_times": {"relaxation_and_ground_state": ["The learned potential PET-MAD, first guess at the structure, which DFT may not use (12 atoms): 13 s on 4 vCPUs (AMD EPYC).", "Our DFT code, r²SCAN+rVV10 single point, 2 runs (12 atoms): 19 s (96 k-points, light settings) and 33 s (30 k-points, spin-polarised) on 4 vCPUs (Intel Xeon).", "Our DFT code, r²SCAN+rVV10 single point, 3 runs (12 atoms): from 7 s to 14 s (both of those: 96 k-points, spin-polarised, light settings) on 16 vCPUs (Intel Xeon), summing to 34 s.", "Our DFT code, r²SCAN+rVV10 relaxation (12 atoms, 150 k-points, 8 steps): 35 s on 16 vCPUs (Intel Xeon).", "Our DFT code, r²SCAN+rVV10 single point with band energies (12 atoms, 162 k-points, bands at 150 k-points): 28 s on 16 vCPUs (Intel Xeon).", "Our DFT code, r²SCAN+rVV10 single point with density of states (12 atoms, 64 k-points, 512-point k-mesh for the density of states): 20 s on 16 vCPUs (Intel Xeon).", "Our DFT code, r²SCAN+rVV10+SOC single point with density of states (12 atoms, 64 k-points, 512-point k-mesh for the density of states): 50 s on 16 vCPUs (Intel Xeon).", "Together these used 49 vCPU-minutes."]}}